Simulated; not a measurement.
{"formula": "HgGa2Se2S2", "space_group": "C2", "property": "refractive index and optical absorption", "method": {"name": "r²SCAN+rVV10 by independent particles, moved to HSE06's gap, without excitons, local fields, phonons or spin–orbit coupling", "program": "dft", "known_error": "In our tests on 54 crystals with direct gaps over 1.2 eV, it missed the refractive index measured below the gap by 3% on average, while Abbe numbers were about a quarter too high, and absorption near the edge was often only half the measured."}, "notes": ["If p, d or f levels of Hg form a band edge, spin–orbit coupling mixes them, which can shrink the spread between polarisations.", "The onsets share the error of HSE06's gap. In our tests on 150 semiconductors to which it gave 1 to 4 eV, HSE06 missed the measured gap by 0.3 eV on average, and was up to about 1 eV too narrow in ionic ones.", "The remaining notes are on the crystal's structure and ground state.", "The gap in r²SCAN+rVV10 is typically 20 to 30% too narrow, by our tests."], "caution": "Some of these results are doubtful; see the notes after them.", "structure": {"cell": {"a": 7.899, "b": 10.464, "c": 5.607, "beta": 133.72}, "sites": [["Hg", "2a", 0, 0, 0], ["Ga", "2a", 0, 0.4978, 0], ["Ga", "2b", 0, 0.256, 0.5], ["Se", "4c", 0.2172, 0.6425, 0.4627], ["S", "4c", 0.2245, 0.3644, 0.991]], "relaxed_in": "r²SCAN+rVV10", "starting_structure": "a calculated one from the Open Quantum Materials Database"}, "values": {"refractive_index_at_long_wavelengths": 2.59, "electronic_permittivity": 6.71, "refractive_index_at_589_nm": 2.84, "refractive_index_at_589_nm_by_polarisation": {"along b": 2.77, "at 6° from a": 2.82, "nearly perpendicular to the ab plane": 2.92}, "birefringence_at_long_wavelengths": 0.086, "birefringence_at_589_nm": 0.157, "abbe_number": null, "onset_of_direct_absorption_at_1_per_μm_eV": 2.3, "onset_above_band_gap_eV": 0.11, "onset_of_direct_absorption_at_10_per_μm_eV": 3.24, "direct_absorption_at_589_nm_per_μm": 0, "efficiency_of_an_ideal_solar_cell_0.5_μm_thick_by_direct_absorption_percent": 16.2}, "ground_state": {"method": "r²SCAN+rVV10", "program": "dft", "energy_above_hull_meV_per_atom": 3, "magnetic_order": "none"}, "notes_on_the_results": {"notes": ["Every transition is moved up by 0.55 eV, which makes the least direct gap 2.19 eV, as in HSE06. That is also its band gap.", "The transition across r²SCAN+rVV10's least direct gap, at Γ, is allowed: its Kane energy 2|p|²/m is 3.18 eV, as a mean over polarisations. Another strong transition lies only 0.12 eV higher, and isn't counted.", "Some polarisation reaches 1 per μm at 2.21 eV, and at 2.47 eV all of them do, a spread of 0.26 eV. The first polarisation lies at 5° from c and the last along b, 90° apart.", "Up to 9 eV, the mean ε₂, smoothed by 0.1 eV, has peaks of 7.5 at 4.5 eV and 8.9 at 6.4 eV.", "The mean index rises by 0.2223 from 656 to 486 nm, for an Abbe number of 8.3, which doesn't count, since the crystal absorbs at or near those wavelengths.", "Sunlight (AM1.5G) offers 10.8 mA/cm² above the band gap of 2.19 eV, of which a film 500 nm thick on a mirror, with no reflection at its front, absorbs 9.3. With only the radiative loss of a perfect absorber with that gap, a film's efficiency would be 16.2%.", "Spin–orbit coupling, which is left out, narrows the least direct gap by 0.06 eV, and may move the onsets by as much."]}, "run_times": {"this_property": ["HSE06 single point with band energies (7 atoms, 60 k-points, bands at 3 k-points): 12 s on 16 vCPUs (AMD EPYC).", "r²SCAN+rVV10 single point with independent-particle optics (7 atoms, 5×5×5 k-mesh, 77 bands, k·p interpolation between the k-points): 73 s on 4 vCPUs (Intel Xeon).", "r²SCAN+rVV10 single point with independent-particle optics (7 atoms, 5×5×5 k-mesh, 1 k-point for the optics, 13 empty bands): 59 s on 4 vCPUs (Intel Xeon).", "Together these used 12 vCPU-minutes."]}}